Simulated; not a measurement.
{"formula": "ZrB2", "space_group": "P6/mmm", "property": "Raman spectrum", "method": {"name": "harmonic modes at Γ, from force constants by perturbation theory in r²SCAN", "program": "The DFT code, with our own scripts for the modes and their symmetries", "known_error": "In our tests on 8 metals, half of 23 measured Raman lines were met within 2.1%, but three were 13 to 15% off."}, "notes": ["The lines' areas aren't calculated.", "The k-points can move a metal's low modes far: in our tests a denser mesh raised one by half in one metal, and made a large imaginary one real in another."], "caution": "Some of these results are doubtful; see the notes after them.", "values": {"lines_allowed_by_symmetry": 1, "strongest_line_cm-1": 775, "strongest_line_percent_of_area": null, "strongest_line_efficiency_1e-9_per_cm_per_sr": null, "total_efficiency_1e-9_per_cm_per_sr": null, "lines": [{"frequency_cm-1": 775, "symmetry": "E2g", "kinetic_energy_and_motion": "B 100%; stretches B–B"}], "optical_modes_by_where_symmetry_allows_them": {"Raman": "E2g", "infrared": "A2u + E1u", "neither Raman nor infrared": "B1g"}}, "structure": {"cell": {"a": 3.168, "c": 3.551}, "sites": [["Zr", "1a", 0, 0, 0], ["B", "2d", "1/3", "2/3", 0.5]], "relaxed_in": "r²SCAN", "starting_structure": "a measured one from the Crystallography Open Database"}, "ground_state": {"method": "r²SCAN", "program": "dft", "energy_above_hull_meV_per_atom": 0, "magnetic_order": "none"}, "notes_on_the_results": {"notes": ["In r²SCAN the crystal has no gap, so any laser would be in resonance.", "A separate calculation of its harmonic spectrum, by frozen waves, found no imaginary mode at its own wavevectors."]}, "run_times": {"this_property": ["r²SCAN DFPT Γ-point phonons with their ground state (3 atoms, 8,379 k-points): 86 s on 16 vCPUs (AMD EPYC)."]}}